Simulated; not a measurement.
{"formula": "Rb2LiGaCl6", "space_group": "P-3m1", "property": "Bader charges", "method": {"name": "r²SCAN+rVV10, with Bader's analysis of the density", "program": "our DFT code", "known_error": "In our tests on over 100 crystals, our DFT code's and VASP's mean charges of an element differed by 0.01 e in the median, and by about 0.3 e at most, in perchlorates, where our DFT code's match a calculation with all the electrons."}, "notes": ["A Bader charge is not an oxidation state: in a salt it's usually smaller, and in an alloy it also counts how the atoms share the space.", "Our own script averages the atoms' charges, and gives any maximum of the density on a bond between two like atoms of a non-metal or metalloid to those atoms.", "The remaining notes are on the crystal's structure and ground state.", "The gap of a halide in r²SCAN+rVV10 is typically 25 to 35% too narrow, by our tests."], "values": {"mean_charges_e": {"Rb": 0.88, "Li": 0.9, "Ga": 1.68, "Cl": -0.73}, "mean_basin_volumes_Å3": {"Rb": 27.7, "Li": 3.4, "Ga": 8.9, "Cl": 29.8}}, "structure": {"cell": {"a": 6.919, "c": 5.946}, "sites": [["Rb", "2d", "1/3", "2/3", 0.2561], ["Li", "1a", 0, 0, 0], ["Ga", "1b", 0, 0, 0.5], ["Cl", "6i", 0.1605, 0.8395, 0.7333]], "relaxed_in": "r²SCAN+rVV10", "starting_structure": "a calculated one from the Alexandria database"}, "ground_state": {"method": "r²SCAN+rVV10", "program": "our DFT code", "energy_above_hull_meV_per_atom": 7, "magnetic_order": "none"}, "run_times": {"this_property": ["Our DFT code, r²SCAN+rVV10 single point with Bader charges (10 atoms, 180 k-points): 25 s on 4 vCPUs (Intel Xeon)."]}}